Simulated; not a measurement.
{"formula": "Ag4SnP10", "space_group": "R3m", "property": "phonon spectrum", "method": {"name": "harmonic phonons by finite displacements in r²SCAN", "program": "The DFT code for the forces and phonopy 4.13 for the interpolation, with our own scripts for the force constants and sums", "known_error": "In our tests on crystals that r²SCAN makes metals without moments, the entropy at 298 K was typically 2% from the measured one and at worst 13% too low (13 crystals), the highest optical frequency at Γ, without any longitudinal shift, typically 4% and at worst 14% (14), and the zone's boundary wasn't tested."}, "notes": ["The force constants are from frozen waves at 4 distinct wavevectors, on a superlattice that is at least 14 Å across.", "The electrons are smeared by 0.15 eV, which weakens any anomaly that comes from the Fermi surface.", "The sums over the modes are given whether or not the crystal survives to each temperature, and leave out anharmonicity, thermal expansion and the electrons' part.", "The k-points can move a metal's low modes far: in our tests a denser mesh raised one by half in one metal, and made a large imaginary one real in another.", "An instability that the Fermi surface causes between the calculated wavevectors could be missed, as could a weak one to a uniform strain.", "The Debye temperature is that of a Debye spectrum with the same mean frequency, and can lie far from the usual one, which rests on the sound waves.", "The dispersion's lines are in the reciprocal axes of the conventional cell, and run from Γ up to the wave that doubles the primitive cell. A point with * is interpolated, which is least sure for the lowest branches, and can make a real mode imaginary.", "Wavevectors q are in the reciprocal axes of the conventional cell.", "The values leave out spin–orbit coupling."], "caution": "Some of these results are doubtful; see the notes after them.", "structure": {"cell": {"a": 7.491, "c": 18.731}, "sites": [["Ag", "3a", 0, 0, 0], ["Ag", "9b", 0.1359, 0.8641, 0.463], ["Sn", "3a", 0, 0, 0.5859], ["P", "3a", 0, 0, 0.1308], ["P", "9b", 0.1544, 0.8456, 0.329], ["P", "9b", 0.1745, 0.8255, 0.8341], ["P", "9b", 0.1746, 0.8254, 0.9504]], "relaxed_in": "r²SCAN", "starting_structure": "a calculated one, made by putting other elements into a structure from the Materials Project or the Crystallography Open Database and relaxing it with the learned potential PET-OMat"}, "values": {"has_imaginary_modes": false, "highest_frequency_cm-1": 490, "optical_frequencies_at_gamma_cm-1": [67, 67, 67, 68, 69, 69, 87, 87, 88, 93, 93, 105, 105, 116, 127, 157, 164, 164, 203, 203, 259, 273, 273, 274, 274, 280, 332, 332, 339, 381, 398, 398, 414, 416, 443, 443, 445, 461, 461, 481, 484, 484], "frequencies_at_zone_boundary_cm-1": {"q = (0, 0, 3/2)": [45, 45, 64, 64, 71, 72, 81, 81, 89, 89, 94, 94, 99, 105, 119, 127, 142, 142, 165, 165, 172, 207, 207, 257, 271, 271, 276, 276, 289, 317, 317, 338, 366, 386, 386, 388, 405, 441, 441, 444, 467, 467, 482, 482, 486], "q = (1/2, 0, 1/2)": [45, 48, 59, 62, 71, 78, 79, 85, 87, 87, 97, 97, 101, 109, 114, 122, 137, 152, 162, 163, 175, 203, 204, 261, 268, 272, 274, 278, 285, 318, 326, 333, 366, 383, 384, 391, 398, 440, 444, 450, 462, 467, 477, 482, 490], "q = (0, 1/2, 1)": [54, 59, 68, 71, 75, 76, 85, 88, 88, 90, 92, 102, 104, 108, 119, 137, 142, 152, 167, 169, 170, 198, 212, 261, 269, 269, 276, 279, 285, 318, 323, 326, 361, 377, 381, 385, 395, 436, 445, 453, 463, 468, 478, 482, 489]}, "dispersion_cm-1": {"(ζ, 0, 0)": {"ζ = 0": [0, 0, 0, 67, 67, 67, 68, 69, 69, 87, 87, 87, 93, 93, 105, 105, 116, 127, 157, 164, 164, 203, 203, 259, 273, 273, 274, 274, 280, 332, 332, 339, 381, 398, 398, 414, 416, 443, 443, 445, 461, 461, 481, 484, 484], "ζ = 3/4*": [41, 57, 65, 65, 75, 75, 80, 83, 90, 91, 93, 95, 97, 99, 122, 125, 138, 142, 164, 166, 170, 205, 206, 259, 269, 272, 274, 278, 284, 318, 325, 333, 367, 385, 386, 390, 401, 439, 442, 449, 464, 467, 481, 482, 486], "ζ = 3/2": [54, 59, 68, 71, 75, 76, 85, 88, 88, 90, 92, 102, 104, 108, 119, 137, 142, 152, 167, 169, 170, 198, 212, 261, 269, 269, 276, 279, 285, 318, 323, 326, 361, 377, 381, 385, 395, 436, 445, 453, 463, 468, 478, 482, 489]}, "(ζ, ζ, 0)": {"ζ = 0": [0, 0, 0, 67, 67, 67, 68, 69, 69, 87, 87, 87, 93, 93, 105, 105, 116, 127, 157, 164, 164, 203, 203, 259, 273, 273, 274, 274, 280, 332, 332, 339, 381, 398, 398, 414, 416, 443, 443, 445, 461, 461, 481, 484, 484], "ζ = 1/3*": [49, 58, 64, 69, 78, 81, 85, 87, 88, 93, 93, 100, 101, 107, 119, 130, 139, 156, 164, 166, 170, 201, 208, 262, 268, 270, 277, 280, 282, 321, 325, 326, 363, 378, 382, 386, 395, 439, 444, 453, 463, 466, 477, 483, 489], "ζ = 1/2": [54, 59, 68, 71, 75, 76, 85, 88, 88, 90, 92, 102, 104, 108, 119, 137, 142, 152, 167, 169, 170, 198, 212, 261, 269, 269, 276, 279, 285, 318, 323, 326, 361, 377, 381, 385, 395, 436, 445, 453, 463, 468, 478, 482, 489]}, "(0, 0, ζ)": {"ζ = 0": [0, 0, 0, 67, 67, 67, 68, 69, 69, 87, 87, 87, 93, 93, 105, 105, 116, 127, 157, 164, 164, 203, 203, 259, 273, 273, 274, 274, 280, 332, 332, 339, 381, 398, 398, 414, 416, 443, 443, 445, 461, 461, 481, 484, 484], "ζ = 3/4*": [31, 31, 63, 67, 67, 70, 75, 75, 79, 89, 89, 93, 93, 93, 122, 123, 123, 125, 163, 165, 165, 205, 205, 258, 271, 271, 275, 275, 284, 325, 325, 339, 375, 392, 392, 401, 410, 442, 442, 445, 464, 464, 483, 483, 483], "ζ = 3/2": [45, 45, 64, 64, 71, 72, 81, 81, 89, 89, 94, 94, 99, 105, 119, 127, 142, 142, 165, 165, 172, 207, 207, 257, 271, 271, 276, 276, 289, 317, 317, 338, 366, 386, 386, 388, 405, 441, 441, 444, 467, 467, 482, 482, 486]}}, "density_of_states": {"bin_width_cm-1": 25, "percent_of_modes": [0, 2, 9, 17, 6, 5, 8, 0, 4, 0, 7, 6, 3, 4, 2, 8, 1, 5, 6, 7]}, "mean_frequency_cm-1": 240, "mean_frequency_by_element_cm-1": {"Ag": 94, "Sn": 108, "P": 311}, "debye_temperature_of_the_mean_frequency_K": 460, "widest_gap_cm-1": 45, "branch_groups": [{"branches": 21, "range_cm-1": [0, 175], "kinetic_energy_percent": {"Ag": 55, "P": 32, "Sn": 13}}, {"branches": 2, "range_cm-1": [198, 212], "kinetic_energy_percent": {"P": 91}}, {"branches": 1, "range_cm-1": [257, 262], "kinetic_energy_percent": {"P": 93}}, {"branches": 5, "range_cm-1": [268, 289], "kinetic_energy_percent": {"P": 94}}, {"branches": 3, "range_cm-1": [316, 339], "kinetic_energy_percent": {"P": 97}}, {"branches": 5, "range_cm-1": [361, 416], "kinetic_energy_percent": {"P": 99}}, {"branches": 3, "range_cm-1": [436, 453], "kinetic_energy_percent": {"P": 100}}, {"branches": 2, "range_cm-1": [461, 468], "kinetic_energy_percent": {"P": 100}}, {"branches": 3, "range_cm-1": [477, 490], "kinetic_energy_percent": {"P": 100}}], "zero_point_energy_meV_per_atom": 44.6, "vibrational_free_energy_meV_per_atom": {"50 K": 44, "100 K": 41, "200 K": 24, "298 K": -1, "600 K": -119, "1000 K": -334}, "vibrational_entropy_J_per_K_mol_atoms": {"50 K": 3.5, "100 K": 9.9, "200 K": 20.7, "298 K": 28.9, "600 K": 45.0, "1000 K": 57.5}, "isochoric_heat_capacity_J_per_K_mol_atoms": {"50 K": 6.4, "100 K": 12.2, "200 K": 18.9, "298 K": 21.7, "600 K": 24.0, "1000 K": 24.6}, "isochoric_specific_heat_at_298_K_J_per_g_K": 0.379, "mean_on_site_force_constant_N_per_m": {"Ag": 71, "Sn": 99, "P": 206}, "rms_displacement_along_one_axis_at_298_K_Å": {"Ag": 0.11, "Sn": 0.095, "P": 0.088}, "rms_displacement_along_one_axis_at_0_K_Å": {"Ag": 0.044, "Sn": 0.04, "P": 0.048}, "rms_displacement_by_axis_at_298_K_Å": {"Ag": {"c": 0.102, "perpendicular to c": 0.113}, "Sn": {"c": 0.095, "perpendicular to c": 0.096}, "P": {"c": 0.088, "perpendicular to c": 0.088}}}, "ground_state": {"method": "r²SCAN", "program": "dft", "energy_above_hull_meV_per_atom": 5, "magnetic_order": "none"}, "notes_on_the_results": {"notes": ["The zone's boundary is listed only where a wave doubles the cell. The softest mode there has 58% of its kinetic energy on Ag, 24% on P and 18% on Sn, and moves the atoms mostly perpendicular to c.", "It's calculated as a metal, without LO–TO splitting, so if the real crystal has a gap, the top of each band of modes may be too low."]}, "run_times": {"this_property": ["r²SCAN single point (15 atoms, 128 k-points): 26 s on 4 vCPUs (AMD EPYC).", "r²SCAN single point, 85 runs: from 15 s (15 atoms, 128 k-points) to 48 s (30 atoms, 64 k-points) on 16 vCPUs, summing to 44 min.", "phonopy, phonon spectrum and thermal properties from given force constants (15 atoms): 1 s on 4 vCPUs (AMD EPYC).", "phonopy, phonon density of states from given force constants (15 atoms): 1 s on 4 vCPUs (AMD EPYC).", "phonopy, phonon dispersion from given force constants (15 atoms): 1 s on 4 vCPUs (AMD EPYC).", "Together these used 12 vCPU-hours."]}}